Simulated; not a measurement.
{"formula": "Ti2FeRh5B2", "space_group": "P4/mbm", "property": "magnetic moments under pressure", "method": {"name": "r²SCAN, from cells of slightly less and more volume with the shape and atoms relaxed, at 0 K", "program": "dft", "known_error": "In our tests of r²SCAN on three strongly magnetic metals, the net moment's fall with pressure was within 12% of the measured one in two of them, but three times too small in YFe₂, and in 29 crystals whose d ln m/d ln V was 1 or more, another meta-GGA found no magnetic order in half, and typically differed by a factor of two in the rest."}, "notes": ["The remaining notes are on the crystal's structure and ground state.", "r²SCAN puts the magnetic metals Cr, Fe and Co too low in energy beside many of their compounds, so one that has been made can seem unstable, most of all where that element is among its competing phases.", "r²SCAN can give a metal moments that are too large, or that the real one lacks, and can choose the wrong order."], "caution": "Some of these results are doubtful; see the notes after them.", "structure": {"cell": {"a": 9.123, "c": 3.013}, "sites": [["Ti", "4g", 0.176, 0.676, 0], ["Fe", "2a", 0, 0, 0], ["Rh", "2c", 0, 0.5, 0.5], ["Rh", "8j", 0.0718, 0.2153, 0.5], ["B", "4g", 0.3747, 0.8747, 0]], "relaxed_in": "r²SCAN", "starting_structure": "a calculated one from the Materials Project"}, "values": {"log_moment_slope_with_log_volume": null, "hydrostatic_bulk_modulus_GPa": 234}, "ground_state": {"method": "r²SCAN", "program": "dft", "energy_above_hull_meV_per_atom": 63, "magnetic_order": "ferromagnetic"}, "notes_on_the_results": {"notes": ["With 2% less and more volume (steps of 0.02 in ln V), and the shape and atoms relaxed, in the same magnetic order, the pressure changes by +5.04 and −4.31 GPa, which is a bulk modulus of 234 GPa. Each 1% of volume changes a by 0.65% and c by −0.31%.", "The integral of the spin density's size, which is 0.56 μB per atom, changes by −4.57% when squeezed and by +8.79% when stretched. Those make no single slope, as where the spin state changes. The squeezed side alone gives a d ln m/d ln V of 2.29 and the stretched side 4.40, and neither counts as a result.", "Its elastic constants didn't settle whether the structure is mechanically stable, and these results are for it with its symmetry kept."]}, "run_times": {"this_property": ["r²SCAN relaxation in a fixed cell, 7 runs (20 atoms, 352 k-points, spin-polarised): from 46 s to 76 s (both of those: 3 steps) on 16 vCPUs (AMD EPYC), summing to 7.7 min."]}}